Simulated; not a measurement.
{"material": "amorphous La₀.₈Ta₀.₂O₁.₇ on 4H-SiC", "family": "amorphous insulators on GaN and silicon carbide", "design": {"channel": "4H-SiC", "host": "La", "guest": "Ta", "share": 0.2, "nitrogen": 0}, "what": "one cell of amorphous La₀.₈Ta₀.₂O₁.₇", "formula": "La27Ta7O58", "method": "Quenched from the melt with the learned potential PET-MAD, which also gave the vibrations, and relaxed with its cell in r²SCAN (our DFT code). The gap with vibrations is from one snapshot, so its difference from the gap at rest is noisy. A gap is at Γ. It passes over one filled level for every 20 anions, and up to as many empty ones that are spread over fewer than ten atoms. The optical permittivity is from r²SCAN in VASP.", "check_against_measurements": {"summary": "Barriers for holes were compared with 18 photoemission values from three groups, mostly of simple oxides on GaN. A change of insulator within one group's values was 0.63 eV off, against 1.03 eV for predicting no change, but among the metal oxides alone it was hardly better than predicting no change. Barriers for electrons failed the same check (1.6 eV off, no better than no change), and oxynitrides, the interface's own dipole and the other properties are unchecked.", "properties": {"barrier for holes": {"bar": "missed, with an error in a change of 0.63 eV, where 0.5 was allowed and predicting no change gives 1.03", "least_change_taken_as_resolved": "0.65 eV"}}, "failed": {"barrier for electrons": "an error in a change of 1.63 eV, against a bar of 0.50 and 1.60 for predicting no change"}}, "known_limit": "Against 12 measured cases on GaN and SiC, ten of this method's conduction edges were within about 0.8 eV, as often high as low. MgO's was about 3 eV too low, and that of an oxide of Al and Ti 1.5 eV too high. So a change in the barrier for electrons between insulators was no better than predicting none.", "caveats": ["By our own rule, a cell is partly crystallised if its cations' strongest Bragg peak is over half a perfect crystal's. Glassy ones have 0.15 to 0.4 of it, and some lie between.", "The hybrid's gaps of these glasses can miss those of real films by about 2 eV either way. Silica's is 9.9 eV against a measured 8.9 (Afanas'ev and Stesmans, 2000), and MgO's barriers on GaN are 2.3 eV for holes and 0.1 for electrons, against a measured 1.2 and 2.8 (Supardan and colleagues, 2019)."], "quench_ps": 13.8, "partly_crystallised": false, "density_g_cm3": 6.335, "optical_permittivity_zz": 4.087, "gap_ev": {"r2scan": 3.943, "hse06": 4.966, "dielectric_dependent_pbe0": 5.668, "dielectric_dependent_pbe0_with_vibrations": 5.231}, "cations": {"La": {"anions_around": 6.519, "median_bond_angstrom": 2.47}, "Ta": {"anions_around": 5.714, "median_bond_angstrom": 1.971}}, "largest_force_left_ev_angstrom": 0.028, "structure_from_learned_potential": {"lattice_angstrom": [[11.533, 0.0, 0.0], [0.0, 11.533, 0.0], [0.0, 0.0, 11.533]], "sites_fractional": [["O", 0.7592, 0.2139, 0.8447], ["O", 0.4854, 0.351, 0.436], ["O", 0.8837, 0.043, 0.7385], ["La", 0.4985, 0.0133, 0.2862], ["O", 0.3684, 0.1581, 0.7513], ["La", 0.8947, 0.5855, 0.2281], ["La", 0.1302, 0.3799, 0.9856], ["La", 0.1857, 0.9349, 0.1995], ["O", 0.207, 0.189, 0.9167], ["O", 0.7883, 0.218, 0.2054], ["O", 0.0159, 0.1978, 0.2484], ["O", 0.3737, 0.9033, 0.8576], ["O", 0.5897, 0.7707, 0.1091], ["La", 0.9222, 0.2491, 0.66], ["La", 0.613, 0.6959, 0.7275], ["O", 0.8131, 0.4237, 0.0831], ["O", 0.0585, 0.7074, 0.5571], ["O", 0.8166, 0.4322, 0.725], ["O", 0.4787, 0.1519, 0.1254], ["La", 0.8642, 0.8758, 0.6311], ["La", 0.3927, 0.2953, 0.2341], ["O", 0.1241, 0.1235, 0.698], ["O", 0.8646, 0.7292, 0.4232], ["O", 0.9916, 0.9343, 0.4869], ["O", 0.8099, 0.6662, 0.0626], ["O", 0.4104, 0.6727, 0.9934], ["O", 0.137, 0.9471, 0.9951], ["Ta", 0.0248, 0.7826, 0.4066], ["O", 0.2442, 0.3313, 0.596], ["O", 0.6274, 0.5512, 0.8706], ["La", 0.5516, 0.672, 0.4085], ["O", 0.6835, 0.9051, 0.7423], ["O", 0.0609, 0.3209, 0.7851], ["O", 0.4497, 0.4443, 0.6639], ["O", 0.2614, 0.3972, 0.8208], ["La", 0.6206, 0.5586, 0.1], ["Ta", 0.647, 0.1226, 0.5186], ["O", 0.4857, 0.7751, 0.5927], ["O", 0.6181, 0.1271, 0.6862], ["O", 0.7669, 0.0175, 0.5074], ["La", 0.6502, 0.2331, 0.0427], ["Ta", 0.4274, 0.7636, 0.1437], ["O", 0.0501, 0.5528, 0.8944], ["O", 0.2767, 0.9342, 0.6157], ["La", 0.3837, 0.0741, 0.9608], ["La", 0.2797, 0.7479, 0.5663], ["Ta", 0.7264, 0.0505, 0.8268], ["O", 0.6525, 0.5842, 0.5638], ["O", 0.2883, 0.0836, 0.3108], ["Ta", 0.2279, 0.2381, 0.7528], ["La", 0.6327, 0.3463, 0.7309], ["La", 0.8469, 0.5439, 0.8912], ["O", 0.822, 0.9996, 0.955], ["La", 0.1209, 0.5121, 0.7116], ["La", 0.1736, 0.0458, 0.4972], ["La", 0.4618, 0.971, 0.6877], ["O", 0.4457, 0.6095, 0.2231], ["O", 0.695, 0.569, 0.29], ["La", 0.6875, 0.362, 0.3484], ["O", 0.7248, 0.2741, 0.5435], ["La", 0.7696, 0.8638, 0.0988], ["La", 0.8507, 0.5648, 0.5607], ["O", 0.5716, 0.3729, 0.1784], ["Ta", 0.3715, 0.421, 0.522], ["La", 0.0248, 0.0799, 0.902], ["La", 0.2453, 0.7744, 0.9139], ["La", 0.2415, 0.5617, 0.2393], ["O", 0.3851, 0.9248, 0.1113], ["O", 0.3643, 0.5774, 0.4703], ["O", 0.5323, 0.3276, 0.9117], ["La", 0.88, 0.0536, 0.3335], ["O", 0.1837, 0.8496, 0.3945], ["O", 0.621, 0.1697, 0.3623], ["La", 0.0716, 0.3395, 0.4004], ["O", 0.4467, 0.8176, 0.3066], ["O", 0.9807, 0.8799, 0.257], ["O", 0.5902, 0.0559, 0.9197], ["O", 0.5099, 0.0316, 0.4984], ["La", 0.4176, 0.4869, 0.894], ["O", 0.7128, 0.9665, 0.2451], ["O", 0.0033, 0.1773, 0.4862], ["O", 0.9723, 0.2448, 0.0187], ["O", 0.886, 0.4017, 0.3243], ["O", 0.2506, 0.7434, 0.1431], ["O", 0.0476, 0.4332, 0.1714], ["O", 0.303, 0.4206, 0.0941], ["Ta", 0.921, 0.3062, 0.1625], ["O", 0.267, 0.3971, 0.369], ["O", 0.263, 0.6554, 0.7512], ["O", 0.0693, 0.6451, 0.317], ["O", 0.8233, 0.6875, 0.7221], ["O", 0.0007, 0.4282, 0.5632]]}, "structure_after_r2scan": {"lattice_angstrom": [[12.132, 0.114, -0.193], [0.114, 11.319, -0.176], [-0.193, -0.176, 11.355]], "sites_fractional": [["O", 0.738, 0.2243, 0.8718], ["O", 0.4725, 0.3333, 0.42], ["O", 0.8846, 0.0613, 0.7427], ["La", 0.4444, 0.0259, 0.3088], ["O", 0.3584, 0.1569, 0.783], ["La", 0.8696, 0.6163, 0.2265], ["La", 0.1219, 0.4064, 0.9893], ["La", 0.1673, 0.9105, 0.2109], ["O", 0.1922, 0.2018, 0.9318], ["O", 0.7747, 0.2305, 0.1804], ["O", 0.9919, 0.2053, 0.2257], ["O", 0.3529, 0.8977, 0.8448], ["O", 0.5712, 0.7546, 0.0999], ["La", 0.9311, 0.2502, 0.6536], ["La", 0.6348, 0.7074, 0.7223], ["O", 0.7981, 0.4467, 0.0758], ["O", 0.122, 0.6249, 0.4984], ["O", 0.8226, 0.4266, 0.7214], ["O", 0.4451, 0.1572, 0.1295], ["La", 0.8781, 0.8727, 0.6342], ["La", 0.3855, 0.3366, 0.2164], ["O", 0.1226, 0.1206, 0.7092], ["O", 0.9, 0.7266, 0.4577], ["O", 0.0698, 0.8549, 0.5849], ["O", 0.7988, 0.6814, 0.0409], ["O", 0.4033, 0.6655, 0.9882], ["O", 0.147, 0.9539, 0.998], ["Ta", 0.053, 0.7641, 0.431], ["O", 0.2506, 0.3188, 0.605], ["O", 0.6436, 0.56, 0.8549], ["La", 0.5418, 0.6596, 0.4095], ["O", 0.708, 0.9037, 0.7445], ["O", 0.0677, 0.3326, 0.7762], ["O", 0.4566, 0.4184, 0.658], ["O", 0.2576, 0.4024, 0.8322], ["La", 0.619, 0.5487, 0.0704], ["Ta", 0.6637, 0.1145, 0.5133], ["O", 0.4926, 0.7768, 0.6034], ["O", 0.6381, 0.126, 0.6894], ["O", 0.783, 0.0088, 0.5043], ["La", 0.6171, 0.2239, 0.0414], ["Ta", 0.4212, 0.7519, 0.1486], ["O", 0.0562, 0.5787, 0.8811], ["O", 0.3143, 0.9576, 0.584], ["La", 0.3363, 0.0568, 0.9752], ["La", 0.299, 0.756, 0.5815], ["Ta", 0.7385, 0.0588, 0.8294], ["O", 0.6525, 0.5733, 0.5642], ["O", 0.2579, 0.06, 0.3228], ["Ta", 0.2226, 0.2406, 0.7637], ["La", 0.6438, 0.3554, 0.7365], ["La", 0.8608, 0.5555, 0.8831], ["O", 0.8402, 0.0054, 0.9544], ["La", 0.122, 0.5135, 0.6944], ["La", 0.1567, 0.0357, 0.5068], ["La", 0.4665, 0.9901, 0.6955], ["O", 0.4266, 0.6049, 0.2349], ["O", 0.6901, 0.5773, 0.2973], ["La", 0.6839, 0.3568, 0.3383], ["O", 0.7208, 0.2742, 0.5374], ["La", 0.7251, 0.8711, 0.0556], ["La", 0.8375, 0.5434, 0.5436], ["O", 0.5657, 0.3801, 0.1783], ["Ta", 0.3667, 0.4033, 0.5155], ["La", 0.0212, 0.0884, 0.913], ["La", 0.2366, 0.7638, 0.9197], ["La", 0.2244, 0.589, 0.282], ["O", 0.3674, 0.9154, 0.1255], ["O", 0.3687, 0.5663, 0.4819], ["O", 0.5374, 0.3699, 0.9276], ["La", 0.8714, 0.064, 0.3149], ["O", 0.2144, 0.798, 0.3903], ["O", 0.6493, 0.1395, 0.3481], ["La", 0.0593, 0.3365, 0.3817], ["O", 0.4727, 0.8231, 0.3057], ["O", 0.0299, 0.9302, 0.3626], ["O", 0.615, 0.0317, 0.931], ["O", 0.5227, 0.0448, 0.5041], ["La", 0.4122, 0.5066, 0.8478], ["O", 0.8117, 0.9024, 0.2201], ["O", 0.9982, 0.1723, 0.4756], ["O", 0.9599, 0.2761, 0.9966], ["O", 0.8709, 0.4106, 0.3245], ["O", 0.251, 0.7314, 0.1378], ["O", 0.016, 0.448, 0.1708], ["O", 0.2605, 0.4481, 0.1219], ["Ta", 0.9016, 0.3251, 0.1429], ["O", 0.2553, 0.3902, 0.3768], ["O", 0.2698, 0.6429, 0.7505], ["O", 0.0457, 0.6972, 0.2692], ["O", 0.838, 0.6838, 0.7089], ["O", 0.9939, 0.4191, 0.5543]]}, "run_times": ["r²SCAN and HSE06 on the channel's crystal in our DFT code (8 atoms): 8 s on 16 vCPUs (Intel Xeon).", "melt, quench and vibrations of the glass with PET-MAD, 6 runs (92 atoms): 777 to 932 s each on 4 vCPUs (Intel Xeon).", "r²SCAN relaxation of the glass in our DFT code, 6 runs (92 atoms): 192 to 1,017 s each on 16 vCPUs (AMD EPYC, Intel Xeon).", "levels of the glass in our DFT code, once with HSE06 and twice with dielectric-dependent PBE0, 6 runs (92 atoms): 218 to 322 s each on 16 vCPUs (AMD EPYC).", "melt and quench of the insulator on the channel with PET-MAD, 10 runs (261 atoms): 638 to 2,493 s each on 16 vCPUs (AMD EPYC, Intel Xeon).", "r²SCAN relaxation of the stack in our DFT code, 10 runs (357 atoms): 313 to 777 s each on 16 vCPUs (AMD EPYC, Intel Xeon)."]}